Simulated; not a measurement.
{"case": "In in place of Si at the interface of Er₃Si₅(0001) on Si(111)", "method": "The results below are calculated by density functional theory, and not measured. Each follows the name of its functional. The learned potential PET-MAD relaxed 165 starting structures. From its lowest, undistorted sites and displacements of the best, r²SCAN in our DFT code (PAW, 500 eV, Gaussian smearing of 0.1 eV) relaxed 24 to 0.02 eV/Å on a shifted 3×2 k-mesh, and gave the listed sites' values on 6×4. The slab has a dipole correction. Its two ends are held, at the distance that PET-MAD's relaxation or else the clean cell gave, unless r²SCAN's stress across it was over 0.3 GPa and so reset that. HSE06, also in our DFT code, ran on the whole cell at r²SCAN's structures. Its value is its difference from r²SCAN on 2×1, added to r²SCAN's. Band edges are the bulk crystal's in the same functional, placed in the cell by the potential at its atoms. For the lower density, only each region's lowest site, and any undistorted rival of a distorted one, were relaxed again by r²SCAN in a wider cell, with spin where they had it and values on 3×3. The meshes leave a change of under about 0.03 eV between the densities unresolved. Er is trivalent, with its 4f shell in the core, and PET-MAD was given Y in its place. A site has spin only where a moment is given. Nothing has spin–orbit coupling.", "check_against_measurements": "This method failed its check against measurements: r²SCAN missed 14 segregation and partition energies at silicides and germanides by 0.46 eV (root mean square), against 0.28 eV for guessing zero, though nearly all of those rest on one study each and about half weren't at equilibrium. Its shifts at the lowest site missed 22 measured changes in the effective barrier, mostly at unknown densities of dopant, by 0.26 eV, against 0.29 eV for guessing no change, and had the right sign for only 11 of the 15 that were 0.1 eV or more. No measurement tested the segregation energy from the semiconductor's interior, which site is lowest, the barriers themselves, or any value in HSE06 or at the lower density.", "numerical_checks": "In 24 cases at contacts, r²SCAN single points in VASP came within 0.08 eV of our DFT code's for one segregation energy each and any shift, and a finer k-mesh moved those by up to 0.04 eV. A longer search found no lower site for that energy but for a form of Se in Si that only a dense sheet can take. A slab thinner by a fifth moved four dopants' energies at one contact by up to 0.07 eV from the semiconductor's interior and 0.13 eV from the metal's.", "limits": "This is one ordered interface at 0 K, with one dopant atom in each cell. It has no steps, dislocations, vacancies, clusters or second phases, which can dominate a real sample, and nothing tests whether so much of the dopant would dissolve.", "interface": "Calculated figures here are r²SCAN's, unless another method is named. Er₃Si₅ (AlB₂ type with ordered vacancies, space group P-62m, with a = 6.52 and c = 4.12 Å before straining) is laid with its (0001) face on Si(111), and its [−1 0 1 0] direction along the semiconductor's [1 0 −1]. The semiconductor has r²SCAN's own lattice, and the contact is strained to fit it, by +2.2% both along that direction and across it. This orientation was picked because it fits a small cell, and needn't be the one in which a real film grows. The Si ends in a plane of 6 Si. The next plane has 6 Er, and the one over it 10 Si. The bonds from the semiconductor to the contact, up to 1.2 times the sum of the covalent radii, are 24 Si–Er of 2.98 to 3.06 Å. The slab has 29 Å of the semiconductor under 14 Å of the contact. The contact's far face is held on the strained crystal's sites, and is bare. Hydrogen closes every bond of the semiconductor's far face. The learned potential PET-MAD searched over where each crystal ends and how the two lie, with single atoms of Er and Si added or removed, and r²SCAN relaxed 4 of its lowest structures. The lowest of those was taken. Short anneals with that potential then found no lower arrangement of the same atoms. Er has its 4f shell in the core, and in that search the learned potential treated it as yttrium. The search may have missed a lower structure, and kept only abrupt ones, so any mixing or further reaction of the two crystals is left out. The structure wasn't compared with a measured one.", "definitions": "The segregation energy is that of the cell with In on the lowest site found at the interface, less that with it on the lowest found in one side's interior, both in place of Si. It is negative where the dopant prefers the interface, which reaches from about 4.5 Å under the boundary to 4.0 Å over it. The boundary is the height at which Si, below, meets Er₃Si₅. The energies in sites count from that lowest site at the interface. Every cell is neutral and has one dopant, so in an interior too the dopants form a sheet. Its carriers can pass to the other side, 1 to 2 nm away, so that reference isn't a bulk crystal's at a set Fermi level. The shift is the doped cell's barrier for electrons less the clean cell's, from the electrostatic potential at the deep atoms of each side, so that it includes any band bending in the first 1 to 2 nm. The barrier for holes changes by as much the other way. A barrier lies between the Fermi level and a band edge of bulk Si, and is negative where the Fermi level is in that band. In was also tried in place of Er or as an interstitial, with DFT only where the potential put that near the lowest. Sites that replace different atoms are compared at the chemical potentials that the crystals Si and Er₃Si₅ set.", "warnings": ["HSE06 had a coarse k-mesh here, on which other contacts' shifts were up to about 0.1 eV off.", "Some of these results are doubtful; see the notes after them."], "dopant_density_in_1e14_per_cm2": 1.3, "segregation_energy_eV": {"from the interior of Si": {"r2SCAN": -1.0, "HSE06": -1.17}, "from the interior of Er₃Si₅": {"r2SCAN": 0.07, "HSE06": 0.08}}, "electron_barrier_shift_eV": {"r2SCAN": 0.19, "HSE06": 0.23}, "lowest_site_at_the_interface": {"relaxed_in": "r2SCAN", "place": "the second atomic layer of Si", "sort": "in place of Si", "height_over_the_boundary_A": -2.0, "neighbours": "4 Si at 2.49 to 2.62 Å and 1 Er at 3.05 Å", "replaces_atom": 105}, "partition_energy_eV": {"inside Er₃Si₅ less inside Si": {"r2SCAN": -1.07, "HSE06": -1.24}}, "barriers_eV": {"r2SCAN": {"clean": {"for electrons": 0.1, "for holes": 0.68}, "doped": {"for electrons": 0.29, "for holes": 0.49}}, "HSE06": {"clean": {"for electrons": 0.18, "for holes": 0.97}, "doped": {"for electrons": 0.41, "for holes": 0.74}}}, "at_a_lower_density_in_r2SCAN": {"dopant_density_in_1e14_per_cm2": 0.65, "segregation_energy_eV": {"from the interior of Si": -0.95, "from the interior of Er₃Si₅": 0.06}, "electron_barrier_shift_eV": 0.09, "neighbours_at_the_interface": "4 Si at 2.49 to 2.62 Å and 1 Er at 3.04 Å"}, "sites": [{"relaxed_in": "r2SCAN", "place": "the interior of Si", "sort": "in place of Si", "height_over_the_boundary_A": -14.5, "neighbours": "4 Si at 2.52 to 2.53 Å", "replaces_atom": 52, "counts_as_the_interface": false, "energy_eV": {"r2SCAN": 1.0, "HSE06": 1.17}, "raises_the_upper_ends_levels_against_the_lowers_by_eV": {"r2SCAN": -0.7}}, {"relaxed_in": "r2SCAN", "place": "the sixth atomic layer of Si", "sort": "in place of Si", "height_over_the_boundary_A": -8.2, "neighbours": "4 Si at 2.52 to 2.53 Å", "replaces_atom": 56, "counts_as_the_interface": false, "energy_eV": {"r2SCAN": 0.86}, "raises_the_upper_ends_levels_against_the_lowers_by_eV": {"r2SCAN": -0.64}}, {"relaxed_in": "r2SCAN", "place": "the third atomic layer of Si", "sort": "in place of Si", "height_over_the_boundary_A": -4.3, "neighbours": "4 Si at 2.50 to 2.54 Å", "replaces_atom": 104, "counts_as_the_interface": true, "energy_eV": {"r2SCAN": 0.59, "HSE06": 0.61}, "electron_barrier_shift_eV": {"r2SCAN": 0.49, "HSE06": 0.56}}, {"relaxed_in": "r2SCAN", "place": "the second atomic layer of Si", "sort": "in place of Si", "height_over_the_boundary_A": -2.0, "neighbours": "4 Si at 2.49 to 2.62 Å and 1 Er at 3.05 Å", "replaces_atom": 105, "counts_as_the_interface": true, "energy_eV": {"r2SCAN": 0.0, "HSE06": 0.0}, "electron_barrier_shift_eV": {"r2SCAN": 0.19, "HSE06": 0.23}}, {"relaxed_in": "r2SCAN", "place": "the first atomic layer of Si", "sort": "in place of Si", "height_over_the_boundary_A": -1.0, "neighbours": "3 Si at 2.56 to 2.60 Å and 3 Er at 3.06 to 3.12 Å", "replaces_atom": 110, "counts_as_the_interface": true, "energy_eV": {"r2SCAN": 0.18}, "electron_barrier_shift_eV": {"r2SCAN": 0.14}}, {"relaxed_in": "r2SCAN", "place": "the second atomic layer of Er₃Si₅", "sort": "in place of Si", "height_over_the_boundary_A": 3.0, "neighbours": "4 Si at 2.70 to 2.93 Å and 6 Er at 2.99 to 3.60 Å", "replaces_atom": 130, "moved_off_that_site_A": 0.5, "counts_as_the_interface": true, "energy_eV": {"r2SCAN": 0.12, "HSE06": 0.1}, "electron_barrier_shift_eV": {"r2SCAN": -0.02, "HSE06": -0.03}}, {"relaxed_in": "r2SCAN", "place": "the interior of Er₃Si₅", "sort": "in place of Si", "height_over_the_boundary_A": 7.1, "neighbours": "4 Si at 2.66 to 2.98 Å and 6 Er at 3.02 to 3.46 Å", "replaces_atom": 149, "moved_off_that_site_A": 0.4, "counts_as_the_interface": false, "energy_eV": {"r2SCAN": -0.06}}, {"relaxed_in": "r2SCAN", "place": "the interior of Er₃Si₅", "sort": "in place of Si", "height_over_the_boundary_A": 7.1, "neighbours": "4 Si at 2.68 to 3.01 Å and 6 Er at 3.02 to 3.47 Å", "replaces_atom": 151, "moved_off_that_site_A": 0.4, "counts_as_the_interface": false, "energy_eV": {"r2SCAN": -0.07, "HSE06": -0.08}}], "change_in_an_electrons_potential_energy": {"about": "In r²SCAN, with the dopant on that lowest site: the median over the other atoms in slices of 4 Å, against the deep atoms of Si.", "height_over_the_boundary_A": [-30, -27, -23, -18, -14, -10, -6, -1, 2, 6, 10, 14], "eV": [0.0, 0.0, 0.0, 0.0, 0.0, 0.0, -0.01, 0.02, -0.19, -0.2, -0.19, -0.19]}, "structures": {"about": "Cartesian positions in Å, both relaxed in r²SCAN. The doped one has the lowest site at the interface, and began from PET-MAD's relaxed structure. Atoms count from 1.", "cell": [[0.0, 6.6678, 0.0], [-11.5489, 0.0, 0.0], [0.0, 0.0, 59.832]], "boundary_z": 38.17, "held_atoms": [1, 2, 8, 9, 15, 16, 22, 23, 29, 30, 36, 37, 43, 44, 45, 46, 47, 48, 162, 163, 164, 165, 166, 167, 168, 169, 183, 184, 185, 186, 187, 188, 189, 190], "clean": ["Si -1.924 3.334 7.995", "Si 0.001 4.446 8.755", "Si 0.000 4.446 11.109", "Si -9.624 5.557 11.896", "Si -9.624 5.557 14.252", "Si -7.699 0.000 15.038", "Si -7.699 0.000 17.395", "Si -3.849 0.000 7.995", "Si -1.924 1.112 8.755", "Si -1.924 1.112 11.109", "Si 0.000 2.223 11.896", "Si 0.000 2.223 14.252", "Si -9.624 3.334 15.038", "Si -9.624 3.333 17.395", "Si -9.623 3.334 7.995", "Si -7.699 4.446 8.755", "Si -7.699 4.446 11.109", "Si -5.774 5.557 11.896", "Si -5.774 5.557 14.252", "Si -3.849 0.000 15.038", "Si -3.849 0.000 17.395", "Si 0.001 0.000 7.995", "Si -9.623 1.112 8.755", "Si -9.624 1.112 11.109", "Si -7.699 2.223 11.896", "Si -7.699 2.223 14.252", "Si -5.774 3.334 15.038", "Si -5.774 3.333 17.395", "Si -5.774 3.334 7.995", "Si -3.849 4.446 8.755", "Si -3.849 4.446 11.109", "Si -1.924 5.557 11.896", "Si -1.924 5.557 14.252", "Si 0.000 0.000 15.038", "Si 0.000 0.000 17.395", "Si -7.699 0.000 7.995", "Si -5.774 1.112 8.755", "Si -5.774 1.112 11.109", "Si -3.849 2.223 11.896", "Si -3.849 2.223 14.252", "Si -1.925 3.334 15.038", "Si -1.925 3.333 17.395", "H -1.925 3.335 6.500", "H -3.849 0.000 6.500", "H -9.623 3.334 6.500", "H 0.000 0.001 6.500", "H -5.774 3.334 6.500", "H -7.699 0.000 6.500", "Si -5.774 1.110 18.181", "Si -5.774 1.111 20.538", "Si -3.850 2.221 21.324", "Si -3.850 2.221 23.681", "Si -1.925 3.332 24.467", "Si -1.925 3.333 26.825", "Si 0.000 4.443 27.610", "Si 0.000 4.443 29.968", "Si -9.625 5.554 30.754", "Si -7.699 4.444 18.181", "Si -7.699 4.444 20.538", "Si -5.774 5.555 21.324", "Si -5.775 5.555 23.681", "Si -3.850 -0.002 24.467", "Si -3.850 -0.002 26.825", "Si -1.925 1.110 27.611", "Si -1.925 1.110 29.968", "Si 0.000 2.220 30.754", "Si -1.925 1.111 18.181", "Si -1.925 1.111 20.538", "Si 0.000 2.221 21.324", "Si 0.000 2.221 23.682", "Si -9.624 3.332 24.467", "Si -9.624 3.332 26.825", "Si -7.700 4.444 27.610", "Si -7.700 4.444 29.968", "Si -5.775 5.554 30.754", "Si -3.850 4.444 18.181", "Si -3.850 4.444 20.538", "Si -1.925 5.555 21.324", "Si -1.925 5.555 23.681", "Si 0.000 -0.002 24.467", "Si 0.000 -0.002 26.825", "Si -9.624 1.109 27.611", "Si -9.624 1.109 29.968", "Si -7.700 2.221 30.752", "Si -9.624 1.110 18.181", "Si -9.624 1.111 20.538", "Si -7.699 2.221 21.324", "Si -7.699 2.221 23.681", "Si -5.775 3.332 24.467", "Si -5.775 3.332 26.825", "Si -3.850 4.443 27.610", "Si -3.850 4.443 29.968", "Si -1.925 5.554 30.752", "Si 0.000 4.444 18.181", "Si 0.000 4.444 20.538", "Si -9.624 5.555 21.324", "Si -9.624 5.555 23.682", "Si -7.699 -0.001 24.467", "Si -7.699 -0.001 26.825", "Si -5.775 1.109 27.611", "Si -5.775 1.109 29.968", "Si -3.850 2.220 30.754", "Si -9.625 5.554 33.113", "Si -7.700 -0.002 33.888", "Si -7.700 0.003 36.228", "Si -5.781 1.114 37.136", "Si 0.000 2.220 33.113", "Si -9.624 3.330 33.888", "Si -9.623 3.334 36.231", "Si -7.700 4.441 37.131", "Si -5.775 5.554 33.113", "Si -3.849 6.664 33.888", "Si -3.849 6.668 36.231", "Si -1.926 1.107 37.131", "Si -7.700 2.220 33.110", "Si -5.776 3.330 33.888", "Si -5.777 3.334 36.231", "Si -3.844 4.448 37.136", "Si -1.925 5.554 33.110", "Si -0.002 6.664 33.888", "Si -0.002 6.668 36.231", "Si -9.619 1.114 37.136", "Si -3.850 2.220 33.113", "Si -1.925 3.332 33.888", "Si -1.926 3.336 36.228", "Si -0.007 4.448 37.136", "Er -11.511 0.023 39.209", "Er -3.890 0.024 39.209", "Er -1.926 3.289 39.208", "Si -9.347 1.273 41.216", "Si -6.054 1.273 41.216", "Si -1.926 0.789 41.214", "Si -3.851 2.220 41.129", "Si -0.001 2.220 41.129", "Er -11.434 0.065 43.206", "Er -3.966 0.065 43.206", "Er -1.926 3.200 43.209", "Er -5.736 3.358 39.209", "Er -9.664 3.357 39.209", "Er -7.700 6.623 39.208", "Si -3.572 4.607 41.216", "Si -0.280 4.607 41.216", "Si -7.700 4.123 41.214", "Si -9.625 5.554 41.129", "Si -5.775 5.554 41.129", "Er -5.660 3.399 43.206", "Er -9.741 3.399 43.206", "Er -7.700 6.534 43.209", "Si -9.352 1.268 45.236", "Si -6.048 1.268 45.236", "Si -1.926 0.802 45.242", "Si -3.853 2.220 45.224", "Si 0.001 2.220 45.224", "Er -11.441 0.059 47.251", "Er -3.960 0.059 47.251", "Er -1.926 3.209 47.247", "Si -9.345 1.273 49.281", "Si -6.056 1.273 49.281", "Si -1.926 0.784 49.284", "Si -3.853 2.217 49.299", "Si 0.000 2.217 49.299", "Er -11.448 0.056 51.309", "Er -3.954 0.056 51.309", "Er -1.926 3.212 51.309", "Si -9.344 1.270 53.332", "Si -6.057 1.270 53.332", "Si -1.926 0.783 53.332", "Si -3.851 2.219 53.332", "Si -0.002 2.219 53.332", "Si -3.578 4.602 45.236", "Si -0.274 4.602 45.236", "Si -7.701 4.136 45.242", "Si -9.627 5.554 45.224", "Si -5.773 5.553 45.224", "Er -5.667 3.393 47.251", "Er -9.734 3.393 47.251", "Er -7.701 6.543 47.247", "Si -3.571 4.607 49.281", "Si -0.282 4.607 49.281", "Si -7.701 4.118 49.284", "Si -9.627 5.551 49.299", "Si -5.774 5.551 49.299", "Er -5.673 3.390 51.309", "Er -9.728 3.390 51.309", "Er -7.701 6.546 51.309", "Si -3.570 4.604 53.332", "Si -0.283 4.604 53.332", "Si -7.701 4.117 53.332", "Si -9.626 5.553 53.332", "Si -5.776 5.553 53.332"], "doped": ["Si -1.924 3.334 7.884", "Si 0.001 4.446 8.644", "Si 0.000 4.446 11.000", "Si -9.624 5.556 11.787", "Si -9.624 5.556 14.145", "Si -7.700 -0.001 14.931", "Si -7.700 -0.002 17.289", "Si -3.849 0.000 7.884", "Si -1.924 1.112 8.644", "Si -1.925 1.112 11.000", "Si 0.000 2.223 11.788", "Si 0.000 2.222 14.146", "Si -9.624 3.333 14.933", "Si -9.625 3.333 17.291", "Si -9.623 3.334 7.884", "Si -7.699 4.446 8.644", "Si -7.699 4.445 11.000", "Si -5.774 5.556 11.787", "Si -5.775 5.556 14.145", "Si -3.850 -0.001 14.932", "Si -3.850 -0.002 17.290", "Si 0.001 0.000 7.884", "Si -9.623 1.112 8.644", "Si -9.624 1.112 11.000", "Si -7.699 2.223 11.788", "Si -7.699 2.222 14.145", "Si -5.775 3.333 14.933", "Si -5.775 3.333 17.291", "Si -5.774 3.334 7.884", "Si -3.849 4.446 8.644", "Si -3.849 4.445 11.000", "Si -1.925 5.556 11.787", "Si -1.925 5.556 14.145", "Si 0.000 -0.001 14.932", "Si -0.001 -0.002 17.290", "Si -7.699 0.000 7.884", "Si -5.774 1.112 8.644", "Si -5.774 1.112 11.000", "Si -3.850 2.223 11.788", "Si -3.850 2.222 14.146", "Si -1.925 3.333 14.933", "Si -1.925 3.332 17.291", "H -1.924 3.335 6.389", "H -3.849 0.000 6.389", "H -9.623 3.334 6.389", "H 0.000 0.001 6.389", "H -5.774 3.334 6.389", "H -7.699 0.000 6.389", "Si -5.776 1.109 18.077", "Si -5.776 1.108 20.435", "Si -3.852 2.219 21.221", "Si -3.852 2.217 23.578", "Si -1.926 3.325 24.360", "Si -1.927 3.321 26.715", "Si -0.011 4.435 27.506", "Si -0.017 4.431 29.862", "Si -9.648 5.537 30.638", "Si -7.700 4.444 18.078", "Si -7.700 4.444 20.437", "Si -5.775 5.554 21.225", "Si -5.776 5.554 23.585", "Si -3.850 -0.003 24.373", "Si -3.850 -0.005 26.733", "Si -1.927 1.106 27.527", "Si -1.927 1.105 29.892", "Si -0.003 2.218 30.680", "Si -1.926 1.109 18.077", "Si -1.926 1.108 20.435", "Si 0.000 2.219 21.221", "Si 0.000 2.217 23.578", "Si -9.627 3.330 24.369", "Si -9.628 3.330 26.728", "Si -7.701 4.449 27.501", "Si -7.701 4.456 29.853", "Si -5.755 5.537 30.638", "Si -3.850 4.443 18.078", "Si -3.851 4.443 20.437", "Si -1.926 5.554 21.225", "Si -1.926 5.552 23.584", "Si -0.003 -0.003 24.373", "Si -0.004 -0.005 26.733", "Si -9.629 1.108 27.522", "Si -9.629 1.108 29.884", "Si -7.701 2.244 30.639", "Si -9.624 1.109 18.077", "Si -9.624 1.108 20.435", "Si -7.700 2.221 21.222", "Si -7.701 2.222 23.580", "Si -5.775 3.330 24.369", "Si -5.774 3.330 26.728", "Si -3.843 4.435 27.506", "Si -3.837 4.431 29.862", "Si -1.927 5.548 30.676", "Si -0.001 4.443 18.078", "Si -0.001 4.443 20.437", "Si -9.625 5.554 21.225", "Si -9.626 5.554 23.585", "Si -7.701 0.001 24.368", "Si -7.701 0.005 26.726", "Si -5.774 1.108 27.522", "Si -5.774 1.108 29.884", "Si -3.851 2.218 30.680", "Si -9.647 5.532 32.990", "Si -7.702 -0.010 33.610", "In -7.703 -0.004 36.098", "Si -5.643 1.159 37.188", "Si 0.001 2.219 33.050", "Si -9.618 3.325 33.835", "Si -9.643 3.309 36.205", "Si -7.702 4.283 37.200", "Si -5.757 5.531 32.990", "Si -3.859 6.660 33.825", "Si -3.830 6.677 36.185", "Si -1.928 1.106 37.069", "Si -7.702 2.237 32.989", "Si -5.786 3.324 33.835", "Si -5.763 3.308 36.205", "Si -3.845 4.465 37.087", "Si -1.927 5.554 33.046", "Si 0.004 6.660 33.825", "Si -0.026 6.677 36.185", "Si -9.761 1.160 37.188", "Si -3.856 2.219 33.050", "Si -1.927 3.330 33.831", "Si -1.928 3.343 36.185", "Si -0.011 4.466 37.088", "Er -11.529 0.037 39.188", "Er -3.876 0.037 39.188", "Er -1.928 3.253 39.186", "Si -9.356 1.269 41.203", "Si -6.048 1.269 41.203", "Si -1.928 0.784 41.217", "Si -3.846 2.218 41.135", "Si -0.010 2.219 41.135", "Er -11.438 0.061 43.203", "Er -3.966 0.061 43.203", "Er -1.928 3.201 43.210", "Er -5.683 3.363 39.197", "Er -9.723 3.363 39.197", "Er -7.703 6.595 39.149", "Si -3.559 4.607 41.208", "Si -0.297 4.608 41.208", "Si -7.703 4.132 41.208", "Si -9.634 5.555 41.104", "Si -5.770 5.555 41.104", "Er -5.664 3.398 43.199", "Er -9.741 3.398 43.199", "Er -7.702 6.535 43.199", "Si -9.356 1.268 45.230", "Si -6.047 1.268 45.230", "Si -1.927 0.800 45.240", "Si -3.854 2.217 45.220", "Si -0.001 2.218 45.220", "Er -11.441 0.060 47.246", "Er -3.962 0.059 47.246", "Er -1.927 3.208 47.243", "Si -9.346 1.273 49.279", "Si -6.056 1.273 49.279", "Si -1.927 0.785 49.283", "Si -3.854 2.217 49.296", "Si 0.000 2.217 49.296", "Er -11.448 0.056 51.309", "Er -3.954 0.056 51.309", "Er -1.926 3.212 51.309", "Si -9.344 1.270 53.332", "Si -6.057 1.270 53.332", "Si -1.926 0.783 53.332", "Si -3.851 2.219 53.332", "Si -0.001 2.219 53.332", "Si -3.580 4.599 45.232", "Si -0.275 4.600 45.232", "Si -7.702 4.140 45.235", "Si -9.629 5.554 45.214", "Si -5.775 5.554 45.214", "Er -5.668 3.393 47.246", "Er -9.736 3.394 47.246", "Er -7.702 6.542 47.240", "Si -3.573 4.606 49.279", "Si -0.280 4.606 49.279", "Si -7.701 4.115 49.281", "Si -9.627 5.551 49.295", "Si -5.776 5.551 49.295", "Er -5.673 3.390 51.309", "Er -9.728 3.390 51.309", "Er -7.701 6.546 51.309", "Si -3.570 4.604 53.332", "Si -0.283 4.604 53.332", "Si -7.701 4.117 53.332", "Si -9.626 5.553 53.332", "Si -5.776 5.553 53.332"]}, "notes_on_the_results": {"warnings": ["In r²SCAN a site about halfway to the interior of Si differs from the like site there by −0.14 eV, so that reference depends on its depth or its neighbours.", "1 of the relaxed structures had rearranged the cell in a way that also lowers the clean one, and was set aside. So the clean structure isn't the lowest of its composition."]}, "run_times": ["r²SCAN relaxation in our DFT code, 28 runs (190 atoms): 148 to 523 s each on 16 vCPUs (AMD EPYC).", "search of the dopant's sites with the learned potential PET-MAD (190 atoms): 543 s on 16 vCPUs (AMD EPYC).", "r²SCAN single point in our DFT code, 20 runs (2 to 190 atoms): 3 to 631 s each on 16 vCPUs (AMD EPYC).", "HSE06 single point in our DFT code, 6 runs (190 atoms): 1,476 to 2,774 s each on 60 vCPUs (AMD EPYC, Intel Xeon).", "r²SCAN relaxation in our DFT code, 4 runs (380 atoms): 351 to 430 s each on 32 vCPUs (AMD EPYC).", "r²SCAN single point in our DFT code, 4 runs (380 atoms): 301 to 551 s each on 32 vCPUs (AMD EPYC).", "r²SCAN band edges of a bulk crystal in our DFT code, 2 runs (2 atoms): 5 s each on 16 vCPUs (AMD EPYC).", "HSE06 band edges of a bulk crystal in our DFT code (2 atoms): 7 s on 16 vCPUs (AMD EPYC)."]}